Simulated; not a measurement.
{"formula": "Zr2Ni2Sn", "space_group": "Cmmm", "property": "Mössbauer parameters", "of": {"nucleus": "119Sn"}, "method": {"name": "r²SCAN", "program": "dft", "known_error": "In our tests its isomer shifts missed 27 measured ones by 0.12 mm/s on average, and its splittings were typically a quarter off, and too large for tin(II)."}, "notes": ["The parameters are for atoms at rest. Velocities are for the γ ray of 23.87 keV. The splitting has the sign of eQVzz, for the excited level's tabulated quadrupole moment Q of −132 mb (Stone, IAEA, INDC(NDS)-0833, 2021).", "The isomer shift is against CaSnO₃ or SnO₂, from the density at the nucleus by a straight line that is fitted to the measured shifts of 27 sites. How well it ranks similar crystals hasn't been tested.", "Spin–orbit coupling is left out, which can move the gradients at and beside Sn. In our tests it moved some heavy elements' by next to nothing, and Bi's in Bi₂Se₃ by over half.", "Where the asymmetry is near 1, the signs and Vzz's axis say little."], "structure": {"cell": {"a": 4.019, "b": 13.147, "c": 3.32}, "sites": [["Zr", "4i", 0, 0.1418, 0], ["Ni", "4j", 0, 0.3034, 0.5], ["Sn", "2c", 0.5, 0, 0.5]], "relaxed_in": "r²SCAN", "starting_structure": "a calculated one from the Alexandria database"}, "values": {"sites": {"Sn": {"isomer_shift_mm_per_s": 1.69, "quadrupole_splitting_mm_per_s": 1.43, "Vzz_1e21_V_per_m2": -15.2, "asymmetry": 0.92, "Vzz_axis": "along b (towards a neighbouring Ni)"}}}, "ground_state": {"method": "r²SCAN", "program": "dft", "energy_above_hull_meV_per_atom": 70, "magnetic_order": "none"}, "notes_on_the_results": {"notes": ["By Löwdin's projections, Sn's valence shell holds 1.41 s and 3.15 p electrons, of which the p orbital along the axis of Vzz holds 1.14 electrons, and the two across it 1.00 each on average. These counts move charge from anions to cations, so they compare only between sites with like neighbours, and to about 0.03 electron. In our tests an imbalance of under 0.2 electron followed the gradient poorly. In a few test crystals an s electron was worth about +3.6 mm/s of shift, and a p electron −0.4.", "The remaining notes are on the crystal's structure and ground state.", "Another structure of this formula, one from the Materials Project in space group P4_2/mnm, lies 33 meV per atom below the crystal."]}, "run_times": {"this_property": ["r²SCAN single point with electric field gradients (5 atoms, 4,480 k-points): 30 s on 16 vCPUs (Intel Xeon).", "r²SCAN single point with electric field gradients (5 atoms, 2,160 k-points): 42 s on 4 vCPUs (Intel Xeon).", "r²SCAN single point (5 atoms, 960 k-points): 61 s on 4 vCPUs (Intel Xeon).", "Together these used 15 vCPU-minutes."]}}